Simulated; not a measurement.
{"formula": "Sc6TiIn5", "space_group": "Cmmm", "property": "plasma frequency and Fermi velocity", "method": {"name": "r²SCAN", "program": "The DFT code and BoltzTraP2 26.3.1", "known_error": "In our tests on 28 metals, its plasma frequencies missed the measured ones by 13% in the median and were mostly too high, most of all in the magnets Fe and FeSn, at 1.7 and 2.6 times the measured."}, "notes": ["BoltzTraP2 interpolated the bands from 168 irreducible k-points. The sums over the Fermi surface are at 300 K, without spin–orbit coupling. The plasma frequency is Drude's, unscreened. All electrons are taken to have one mean free path λ, which isn't calculated. Correlations that make electrons heavier are left out.", "These are the figures of the magnetic order that is given, and can change much with that order.", "The remaining notes are on the crystal's structure and ground state.", "r²SCAN can give a metal moments that are too large, or that the real one lacks, and can choose the wrong order."], "values": {"plasma_frequency_eV": 2.17, "rms_fermi_velocity_1e5_m_per_s": 2.66, "resistivity_times_mean_free_path_1e-16_ohm_m2": 31.3, "lowest_plasma_frequency_eV": 1.98, "highest_plasma_frequency_eV": 2.5, "resistivity_times_mean_free_path_along_best_axis_1e-16_ohm_m2": 25.3, "resistivity_times_mean_free_path_along_worst_axis_1e-16_ohm_m2": 38.2, "spin_polarisation_of_current_percent": -31}, "structure": {"cell": {"a": 4.997, "b": 15.077, "c": 7.055}, "sites": [["Sc", "4k", 0, 0, 0.2571], ["Sc", "8n", 0, 0.3326, 0.2438], ["Ti", "2b", 0.5, 0, 0], ["In", "2c", 0.5, 0, 0.5], ["In", "4i", 0, 0.155, 0], ["In", "4j", 0, 0.1687, 0.5]], "relaxed_in": "r²SCAN", "starting_structure": "a calculated one from the Alexandria database"}, "ground_state": {"method": "r²SCAN", "program": "dft", "energy_above_hull_meV_per_atom": 3, "magnetic_order": "ferromagnetic"}, "notes_on_the_results": {"notes": ["The plasma frequency is 2.50 eV along c, 1.99 along b and 1.98 along a, with a root mean square of 2.17.", "The resistivity times λ is 25.3 × 10⁻¹⁶ Ω m² along c, 33.1 along a and 38.2 along b, with a harmonic mean of 31.3.", "The mean plasma frequency is 1.27 eV for the majority spin and 1.76 eV for the minority spin, which add in squares. In these sums the two spins have 0.24 and 0.33 states per eV and atom, with root-mean-square velocities of 2.40 and 2.83 × 10⁵ m/s. With one relaxation time, the current's spin polarisation is 31%, in favour of the minority spin."]}, "run_times": {"this_property": ["r²SCAN single point with band energies, 3 runs (12 atoms, 320 k-points, spin-polarised): from 24 s (bands at 70 k-points) to 51 s (bands at 320 k-points) on 16 vCPUs (AMD EPYC), summing to 2.0 min.", "BoltzTraP2, band interpolation and Boltzmann transport, 2 runs (12 atoms): 3 s (11 bands, 70 irreducible k-points) and 3 s (13 bands, 168 irreducible k-points) on 4 vCPUs (AMD EPYC).", "Together these used 32 vCPU-minutes."]}}